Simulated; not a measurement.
{"material": "amorphous In₆₅Sn₃₅ oxide", "nominal_atomic_percent": {"In": 24.3, "O": 62.62, "Sn": 13.08}, "how_its_cells_were_made": "The learned potential PET-MAD-S 1.6 cooled 6 melts of about 99 atoms (starting temperature 3600 to 4200 K) at 80 to 92 K/ps, with its pressure corrected to DFT's, to 45% of their starting temperature, and then to 300 K in a few ps. VASP, in r²SCAN+rVV10 without spin, then relaxed each glass's atoms and volume at 0 K. Springs kept the hot anions from pairing. So fast a quench leaves more disorder than a real glass has, and the composition may really crystallise or unmix.", "cell": "Number 2 of 6. One cell's values scatter about the glass's.", "atoms_in_the_cell": {"In": 24, "O": 62, "Sn": 13}, "structure": {"method": "A learned potential's quench, last relaxed in r²SCAN+rVV10 by our DFT code.", "cubic_cell_side_angstrom": 10.926, "positions_angstrom": {"In": [[5.97, 3.14, 6.19], [7.36, 6.48, 6.31], [2.69, 8.82, 10.42], [7.62, 1.08, 10.6], [7.22, 4.02, 3.3], [4.21, 0.77, 0.79], [3.58, 3.21, 3.65], [2.73, 6.84, 4.03], [2.86, 0.67, 8.03], [0.23, 3.47, 8.8], [8.01, 7.01, 2.72], [8.46, 9.57, 4.89], [1.85, 2.56, 0.63], [9.92, 4.41, 1.2], [10.39, 4.93, 4.65], [10.93, 7.03, 7.23], [9.29, 9.82, 1.72], [6.29, 0.72, 3.25], [8.96, 6.61, 10.09], [5.96, 10.82, 7.08], [5.65, 6.34, 9.14], [7.7, 3.84, 9.46], [0.44, 7.59, 1.97], [2.09, 10.88, 3.01]], "O": [[7.26, 1.51, 6.34], [8.38, 1.98, 8.92], [1.21, 4.05, 5.35], [7.66, 7.33, 8.32], [6.19, 2.66, 10.5], [9.49, 5.78, 6.35], [3.6, 5.18, 2.95], [4.23, 5.09, 10.76], [6.7, 8.76, 2.22], [2.06, 1.79, 4.05], [0.55, 1.86, 10.02], [6.84, 10.28, 9.42], [6.34, 0.28, 1.11], [5.77, 2.6, 3.84], [0.23, 2.97, 1.91], [4.37, 9.89, 10.79], [8.32, 0.22, 3.27], [10.02, 8.47, 5.88], [1.11, 5.39, 8.16], [7.02, 4.68, 5.3], [9.51, 8.38, 3.12], [7.19, 5.58, 10.39], [9.84, 10.67, 8.8], [10.28, 2.54, 7.12], [0.8, 6.24, 3.48], [6.44, 5.68, 2.29], [10.17, 7.88, 8.98], [1.76, 10.23, 9.25], [4.03, 3.66, 5.63], [2.07, 7.09, 0.48], [3.96, 8.34, 5.06], [1.71, 0.29, 6.23], [10.88, 0.07, 2.95], [6.24, 10.27, 4.89], [1.58, 8.43, 6.91], [10.08, 0.23, 5.66], [8.34, 2.86, 1.85], [10.03, 2.74, 4.46], [6.14, 4.21, 8.12], [1.27, 4.35, 10.67], [5.36, 6.93, 7.18], [3.4, 1.81, 9.95], [7.95, 10.02, 7.02], [9.47, 0.62, 0.59], [9.76, 6.48, 1.07], [4.18, 9.87, 7.54], [4.82, 1.69, 7.64], [0.15, 9.21, 0.61], [7.15, 7.76, 4.63], [4.07, 7.74, 2.52], [8.99, 5.17, 3.16], [3.57, 4.56, 8.5], [4.34, 10.64, 2.92], [1.54, 9.0, 3.84], [3.28, 7.34, 8.97], [2.01, 0.34, 0.95], [1.92, 2.61, 7.46], [3.66, 2.54, 1.69], [2.76, 6.28, 6.07], [9.63, 4.48, 9.94], [8.23, 8.71, 10.9], [5.36, 7.45, 0.0]], "Sn": [[2.44, 5.7, 9.87], [4.73, 3.07, 9.2], [6.22, 9.22, 0.26], [2.58, 4.44, 6.75], [8.52, 9.14, 8.77], [9.01, 1.01, 7.26], [0.67, 9.64, 5.59], [5.29, 8.86, 3.73], [9.79, 1.7, 2.77], [0.73, 2.05, 5.63], [3.6, 7.95, 7.0], [4.68, 6.11, 1.49], [0.26, 10.9, 10.4]]}}, "density": {"method": "The volume that VASP's r²SCAN+rVV10 gave after the learned potential's quench.", "known_error": "It was 4% from the measured density (root mean square) in 45 oxide glasses and dense films.", "g_per_cm3": 6.74}, "thermal_conductivity": {"method": "Calculated by the harmonic theory of Allen and Feldman, in r²SCAN+rVV10 without spin, by our plane-wave PAW DFT code. That relaxed the cell's atoms again at its volume, to 0.003 eV/Å, and found its force constants by perturbation theory, at 500 eV and Γ. They were interpolated to 4×4×4 wavevectors, with the long-ranged forces of the Born charges. A mode's diffusivity sums its couplings to the others by the heat flux, and we gave that sum's delta function a Gaussian's standard deviation of 1 meV, which is four spacings of the lower half of the modes. The modes have Bose–Einstein statistics, and the structure is frozen at every temperature. Anharmonicity, the long free paths of sound waves, any electrons' heat and a film's interfaces are left out.", "known_error": "It usually reads low, and it failed its check on films. For about 55 bulk oxide glasses at room temperature, it gave a median 0.8 of the measured value, and 0.65 to 1.1 for eight in ten. About a quarter of those were measured as diffusivities, which we multiplied by our own heat capacities. For 19 oxide and nitride films the median was 0.8 too, but that range was 0.5 to 1.6, and it predicted the changes between one laboratory's films no better than assuming none. In–Zn and In–Ga–Zn oxides read 0.45 to 0.75, and no oxide of Hf or Zr could be checked. Other temperatures are nearly unchecked, and the cold values can be much lower still, as Si₃N₄'s was at 100 K.", "at_300_k_w_per_m_k": 0.757, "along_x_y_and_z_at_300_k_w_per_m_k": [0.754, 0.789, 0.729], "by_temperature_w_per_m_k": {"100 K": 0.419, "150 K": 0.554, "200 K": 0.648, "250 K": 0.713, "300 K": 0.757, "400 K": 0.811, "500 K": 0.84, "600 K": 0.857}}, "dielectric_response": {"method": "Perturbation theory in r²SCAN+rVV10 by our DFT code, on a shifted 2×2×2 mesh, with the ions' part from the harmonic modes at Γ. One soft mode can dominate that part in a cell.", "known_error": "These weren't themselves checked against measurements. In 356 oxide cells both constants were a median 2% above those of a method in VASP, whose static constant erred by about 25% against measured oxides. That one was 1.6 to 1.8 times too high for five of nine films with much La or Zr, and only 0.4 to 0.6 of the four highest measured constants, those of Nb₂O₅, SrTa₂O₆, LaLuO₃ and a bismuth borate.", "electronic_dielectric_constant": 4.39, "static_dielectric_constant": 15.4, "mean_born_charges_e": {"In": 3.29, "O": -2.12, "Sn": 4.05}}, "run_times": ["r²SCAN+rVV10 relaxation, perturbation theory with a field and Allen–Feldman sums in our DFT code (99 atoms): 702 s on 16 vCPUs (AMD EPYC)."]}